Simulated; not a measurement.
{"formula": "MgCuGa5", "space_group": "P4/mmm", "property": "orbital make-up of the electronic states", "method": {"name": "r²SCAN, with Löwdin's projections of the states", "program": "our DFT code", "known_error": "In our tests on 61 crystals, our DFT code and VASP agreed within 0.05 eV on a centre and 1 point on a share nine times in ten, but another choice of orbitals often changes a share by 10 to 60% of itself, and typically moves a centre by 0.1 eV, or by 0.3 for an early metal's d and 0.7 for a metal's p."}, "notes": ["Our DFT code projects the states on free atoms' orbitals, made orthogonal by Löwdin's method, and our own script averages over energy, so counts and shares are approximate.", "A shell's centre is the mean energy of the middle 80% of its filled states, over all its element's atoms, and its marks are the means around their 10% and 90% points. Its count includes its share of the bonds, so a formally empty shell has one too.", "Energies are from the Fermi level, and states are counted down to −12 eV, or −17 for Ga 4s and Ga 4p. A shell may have gaps between its marks, so its centre is a mean and needn't be a level. Weight in a distant band can pull a mark far out, and the centre too.", "Densities of states are of both spins, and are converged to about 5%, except beside narrow peaks and in dips. Those at the Fermi level are averaged over about 0.1 eV, so beside a steep edge they take in its tail.", "The rest of the states lies in shells that aren't named, such as most elements' outer s, or in no orbital, as between the atoms. Most metals' empty p shells aren't projected on, so their neighbours' counts and shares take in part of that weight."], "structure": {"cell": {"a": 4.233, "c": 6.662}, "sites": [["Mg", "1a", 0, 0, 0], ["Cu", "1b", 0, 0, 0.5], ["Ga", "1c", 0.5, 0.5, 0], ["Ga", "4i", 0, 0.5, 0.2921]], "relaxed_in": "r²SCAN", "starting_structure": "a calculated one from the Alexandria database"}, "values": {"filled_shells": {"Cu 3d": {"electrons_per_atom": 9.7, "centre_eV": -4.07, "lower_mark_eV": -5.0, "upper_mark_eV": -2.9}, "Ga 4s": {"electrons_per_atom": 1.2, "centre_eV": -6.06, "lower_mark_eV": -10.0, "upper_mark_eV": -1.1}, "Ga 4p": {"electrons_per_atom": 2.2, "centre_eV": -4.07, "lower_mark_eV": -8.8, "upper_mark_eV": -0.8}}, "states_at_the_fermi_level_per_eV_per_atom": 0.32, "mean_states_per_eV_per_atom_in_ranges_from_the_fermi_level": {"−1.5 to 0 eV": 0.32, "−0.3 to 0 eV": 0.35, "0 to 0.3 eV": 0.3, "0 to 1.5 eV": 0.35}, "shares_at_the_fermi_level_percent": {"Ga 4p": 60, "Ga 4s": 26, "Cu 3d": 5, "the rest": 8}, "states_at_the_fermi_level_per_eV_per_atom_of_its_element": {"Cu 3d": 0.12, "Ga 4s": 0.12, "Ga 4p": 0.27}}, "ground_state": {"method": "r²SCAN", "program": "our DFT code", "energy_above_hull_meV_per_atom": 86, "magnetic_order": "none"}, "notes_on_the_results": {"notes": ["Within 1.5 eV of the Fermi level the density of states, per eV and atom and averaged over about 0.1 eV, is highest (0.41) at +1.15 eV. Within 1.5 eV of the Fermi level it is lowest (0.29) at −1.45 eV."]}, "run_times": {"this_property": ["Our DFT code, r²SCAN single point with density of states (7 atoms, 486 k-points, 2,560-point k-mesh for the density of states): 79 s on 4 vCPUs (Intel Xeon)."]}}